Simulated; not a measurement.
{"formula": "CaO2", "space_group": "I4/mmm", "property": "infrared spectrum", "method": {"name": "r²SCAN, from the harmonic vibrations at Γ and the Born charges", "program": "dft", "known_error": "In our tests of r²SCAN on 200 measured infrared and Raman lines of 41 crystals, half of the frequencies were within 1.6% and nine in ten within 7%, soft ones worst, but no intensity was compared with a measurement."}, "notes": ["By symmetry, the optical modes are A1g + Eg, seen in Raman spectra alone; and A2u + Eu, seen in infrared spectra alone.", "The lines are at their harmonic, transverse frequencies, and a negative one is imaginary. Stability away from Γ wasn't calculated. Intensities are areas, averaged over directions and for a mole of the formula as it's written. A relative one has the largest as 100, and is null where symmetry forbids the line. Brackets give the direction of the field that is absorbed. Only the main shares of the kinetic energy are given.", "The remaining notes are on the crystal's structure and ground state.", "A real form can lie above another if it is made at high pressure or temperature. DFT can also misrank two forms, as r²SCAN puts rutile above anatase, and hcp Co above bcc.", "The gap in r²SCAN is typically 20 to 30% too narrow, by our tests."], "caution": "Some of these results are doubtful; see the notes after them.", "values": {"infrared_active_lines": 2, "strongest_line_cm-1": null, "as_calculated_for_the_unstable_structure": {"strongest_line_cm-1": 262, "its_intensity_km_per_mol": 770, "total_intensity_km_per_mol": 1066, "highest_polar_longitudinal_frequency_cm-1": 491, "lines": [{"frequency_cm-1": -65, "symmetry": "Eg", "relative_intensity": null, "raman_active": true, "kinetic_energy": "O 100%", "motion": "turns O₂ groups"}, {"frequency_cm-1": 130, "symmetry": "A2u (∥ c)", "relative_intensity": 38, "raman_active": false, "kinetic_energy": "O 56%, Ca 44%", "motion": "shifts O₂ groups"}, {"frequency_cm-1": 262, "symmetry": "Eu (⊥ c)", "relative_intensity": 100, "raman_active": false, "kinetic_energy": "O 56%, Ca 44%", "motion": "shifts O₂ groups"}, {"frequency_cm-1": 922, "symmetry": "A1g", "relative_intensity": null, "raman_active": true, "kinetic_energy": "O 100%", "motion": "stretches O–O"}]}}, "structure": {"cell": {"a": 3.268, "c": 6.734}, "sites": [["Ca", "2a", 0, 0, 0], ["O", "4e", 0, 0, 0.389]], "relaxed_in": "r²SCAN", "starting_structure": "a calculated one from the Materials Project"}, "ground_state": {"method": "r²SCAN", "program": "dft", "energy_above_hull_meV_per_atom": 80, "magnetic_order": "none"}, "notes_on_the_results": {"notes": ["No line or strength counts as a value, since the structure is unstable.", "The Born charges, as means over directions and each element's atoms, are 2.54 for Ca and −1.27 for O.", "An imaginary frequency means that in r²SCAN the crystal would distort along that vibration. Moving the atoms along the vibration at 65i cm⁻¹ would lower the space group to C2/m, or further, depending on how its components are combined.", "The remaining notes are on the crystal's structure and ground state.", "The crystal lies 80 meV per atom above another structure of this formula, one from OQMD in space group C2/c."]}, "run_times": {"this_property": ["r²SCAN DFPT Γ-point phonons, permittivity and Born charges with their ground state (3 atoms, 245 k-points): 15 s on 4 vCPUs (AMD EPYC)."]}}